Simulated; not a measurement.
{"formula": "SrMgSi", "space_group": "Pnma", "property": "surface energy and band edges", "of": {"face": "(1 0 0)", "termination": "Sr, with Mg at 1.01 Å beneath it as cut"}, "method": {"name": "r²SCAN on a slab, with HSE06 for the band edges that are marked so", "program": "dft", "known_error": "In our tests on ten faces, ionisation energies were on average 0.4 eV off in HSE06 and 0.8 in r²SCAN, and up to 1.1 and 1.7 too low (MgO), and seven faces' affinities 0.3 and 0.4 eV off on average, and up to 0.9 and 1.2; the surface energy is untested."}, "notes": ["The cut breaks 15.4 Sr–Mg (3.36 to 3.59 Å), 10.3 Sr–Si (3.33 Å), 5.1 Mg–Si (2.84 Å) and 5.1 Sr–Sr (3.88 Å) bonds per nm², besides 5.1 Mg–Mg (3.39 Å) contacts, for the two new faces together.", "The Sr–Mg and Sr–Sr pairs were taken for bonds by their distances alone. Here those atoms are at most weakly bonded to each other, so those pairs are better read as contacts.", "The slab is bare and stoichiometric. A learned potential (PET-OMat) chose its cut and starting positions, from which r²SCAN relaxed it, with its middle held. A reconstruction may have been missed.", "The remaining notes are on the crystal's structure and ground state.", "A real form can lie above another if it is made at high pressure or temperature. DFT can also misrank two forms, as r²SCAN puts rutile above anatase, and hcp Co above bcc."], "caution": "The crystal's structure or ground state is in some doubt; see the notes after the results.", "structure": {"cell": {"a": 7.82, "b": 4.597, "c": 8.476}, "sites": [["Sr", "4c", 0.0139, 0.25, 0.1843], ["Mg", "4c", 0.1427, 0.25, 0.5646], ["Si", "4c", 0.2824, 0.25, 0.8923]], "relaxed_in": "r²SCAN", "starting_structure": "a calculated one from the Materials Project", "slab": {"atoms": 36, "thickness_A": 23.5, "surface_cell": {"a": 4.6, "b": 8.48, "gamma": 90.0}}}, "values": {"surface_energy_J_per_m2": 0.81, "ionisation_energy_eV": 1.81, "electron_affinity_eV": 1.57, "ionisation_energy_hse06_eV": 1.88, "electron_affinity_hse06_eV": 1.53, "gap_at_face_eV": 0.24, "tensile_surface_stress_averaged_over_directions_N_per_m": 0.9, "outer_atoms_move_out_from_slab_middle_A": {"Sr": -0.19}}, "ground_state": {"method": "r²SCAN", "program": "dft", "energy_above_hull_meV_per_atom": 12, "magnetic_order": "none"}, "notes_on_the_results": {"notes": ["The remaining notes are on the crystal's structure and ground state.", "The crystal lies 12 meV per atom above another structure of this formula, one built by analogy with a form of BaMgSi, in space group P4/nmm.", "In r²SCAN, a gap as narrow as this crystal's is often half the real one, or less."]}, "run_times": {"this_property": ["The learned potential PET-OMat, first guess at the structure, which DFT may not use (12 atoms): 7 s on 4 vCPUs (Intel Xeon).", "The learned potential PET-OMat, screening and relaxations of candidate slabs, 3 runs (at most 128 atoms): from 28 s (1 face) to 2.8 min (14 faces) on 16 vCPUs (Intel Xeon), summing to 3.8 min.", "r²SCAN relaxation in a fixed cell, 6 runs (cell with vacuum): from 16 s (24 atoms, 15 k-points, 5 steps) to 32 s (36 atoms, 15 k-points, 4 steps) on 16 vCPUs (AMD EPYC), summing to 2.1 min.", "r²SCAN single point, 5 runs (cell with vacuum): from 13 s (24 atoms, 21 k-points) to 39 s (36 atoms, 21 k-points) on 16 vCPUs, summing to 2.0 min.", "r²SCAN single point, 7 runs: from 11 s (12 atoms, 126 k-points) to 63 s (24 atoms, 28 k-points, cell with vacuum) on 4 vCPUs (AMD EPYC), summing to 3.1 min.", "r²SCAN single point with band energies, 3 runs (36 atoms, cell with vacuum): from 31 s (21 k-points, bands at 18 k-points) to 59 s (28 k-points, bands at 22 k-points) on 16 vCPUs (AMD EPYC), summing to 2.1 min.", "r²SCAN single point with band energies, 2 runs (12 atoms, bands at 1 k-point): 9 s (54 k-points) and 9 s (72 k-points) on 4 vCPUs (AMD EPYC).", "HSE06 single point with band energies, 2 runs (12 atoms, 54 k-points, bands at 4 k-points): 21 to 25 s each on 16 vCPUs (AMD EPYC).", "HSE06 single point, 3 runs (24 atoms, cell with vacuum): from 5.1 min (8 k-points) to 5.8 min (12 k-points) on 16 vCPUs (AMD EPYC), summing to 16 min.", "Together these used 7.4 vCPU-hours.", "These runs were for 3 cuts of its faces together."]}}